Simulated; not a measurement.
{"subject": "Segregation of F as an interstitial to the (211) twin boundary of MoSi2 (C11b)", "series": ["Guests as interstitials at the (211) twin boundary of MoSi2 (C11b), in which the guest changes", "F as an interstitial at the grain boundaries of MoSi2 (C11b), in which the boundary changes"], "method": "Plane-wave PAW r²SCAN, at a cutoff of 570 eV, with no spin–orbit coupling, zero-point energy or entropy. The periodic cell has 162 sites and one guest for every 0.85 nm² of the boundary, 8.4 Å from its images. Its size is fixed, and its second boundary, whose atoms are held, is 12.9 Å away. The learned potential PET-MAD proposed forms at the boundary from 66 starts. r²SCAN relaxed 8 of those forms, mostly the likeliest to be lowest. The perfect crystal, in a cell of 81 sites, was searched likewise. Throughout, the perfect crystal included, the guest is an added atom. It may prefer another sort of site, which isn't compared here. A guest beside a vacancy wasn't tried, and a large one may lie lower there. Relaxations ran to 0.015 eV/Å, looser than the program's default, on 4 k-points with a Gaussian smearing of 0.25 eV. Each energy is a single point on 27 k-points, at a smearing of 0.15 eV, with a search for lower electronic states, extrapolated to no smearing. In those the program solves a few k-points and interpolates to the rest, which isn't its default, and the search's trials take a coarser mesh. The other cells' meshes are about as dense. The other methods are such single points on r²SCAN's lowest structures, scaled to their own volume of MoSi2: PBEsol (510 eV, lengths × 0.9978) and RPBE (510 eV, lengths × 1.0101). Neighbours are an element's atoms up to 1.25 times as far as its nearest. A segregation energy is a form's energy less that of the guest's lowest form in the perfect crystal, so a negative one means that the boundary binds it. The perfect crystal's lowest form was also relaxed in r²SCAN in a cell of 432 sites. That changes its lowest energy by -0.17 eV in r²SCAN, -0.16 eV in PBEsol and -0.16 eV in RPBE, and the segregation energies count from there. Whether the guest would dissolve or precipitate isn't tested.", "known_errors": "In our tests on 6 cases in conducting compounds, twice the area moved the lowest segregation energy by 0.03 eV on average (3% of the mean size, and at most 0.05 eV), and the change in the work of separation by 0.02 eV on average (2% of the mean size, and at most 0.03 eV). Harder searches on other potentials found a form over 0.05 eV lower, in the bulk or at the boundary, in 1 of 20 random cases, and on the faces in 1 of 20. The wider cells were of NiAl, RuAl and TiN, the searches were in those, ZrN and TaN, and neither had a silicide or an antisite. An added guest in a conducting compound has many forms. In MoSi2 and WSi2 a defect's energy can converge slowly with the cell's size. So a weak binding's sign may differ at a lower coverage. ", "lab_check": "Too few measurements could be compared to pass or fail our segregation energies in conducting compounds. Against the only one, a loosely measured free energy in NiAl, r²SCAN bound the guest too strongly, by 438% of the measured size.", "clean_boundary": {"method": "r²SCAN", "crystal": "C11b", "disorientation_deg": 42.11, "energy_J_m2": 1.551, "excess_volume_A": 0.22, "work_of_separation_J_m2": 3.24, "roomiest_hole_radius_A": 2.23, "roomiest_hole_radius_in_the_bulk_A": 1.73, "repeat_in_coincidence_cells": 1, "found_by": "A search of 886 trials on interatomic potentials, ranked by the learned PET-MAD, varied the grains' slide, the boundary's number of atoms and its repeat, at the crystal's composition. r²SCAN relaxed the lowest candidates, and this is the lowest of those that ended soundly, or the simplest that ties with it."}, "in_the_perfect_crystal": [{"form": "interstitial", "r²SCAN": {"nearest_site_of_the_clean_cell_A": 0.96, "guest_to_neighbours_A": {"Si": [1.57], "Mo": [1.97]}, "guest_Voronoi_volume_A3": 10.6, "largest_move_of_the_host_A": 0.62, "guest_Bader_charge_e": -0.98}}, {"form": "interstitial", "r²SCAN": {"nearest_site_of_the_clean_cell_A": 1.03, "guest_to_neighbours_A": {"Si": [1.68], "Mo": [2.13, 2.13]}, "guest_Voronoi_volume_A3": 10.2, "largest_move_of_the_host_A": 0.65, "guest_Bader_charge_e": -0.97, "above_the_lowest_eV": 0.08}}], "at_the_boundary": [{"form": "interstitial, 0.8 Å from the plane", "such_places_per_nm2": 7.03, "r²SCAN": {"nearest_site_of_the_clean_cell_A": 0.84, "guest_to_neighbours_A": {"Si": [1.69], "Mo": [2.15, 2.66]}, "guest_Voronoi_volume_A3": 12.0, "largest_move_of_the_host_A": 0.86, "guest_Bader_charge_e": -0.94, "segregation_energy_eV": -2.9}}, {"form": "interstitial, 1.0 Å from the plane", "such_places_per_nm2": 7.03, "r²SCAN": {"nearest_site_of_the_clean_cell_A": 0.81, "guest_to_neighbours_A": {"Si": [1.7], "Mo": [2.07]}, "guest_Voronoi_volume_A3": 12.4, "largest_move_of_the_host_A": 1.13, "guest_Bader_charge_e": -0.93, "segregation_energy_eV": -2.6}}, {"form": "interstitial, 0.4 Å from the plane", "such_places_per_nm2": 7.03, "r²SCAN": {"nearest_site_of_the_clean_cell_A": 1.09, "guest_to_neighbours_A": {"Si": [1.77, 1.8]}, "guest_Voronoi_volume_A3": 11.8, "largest_move_of_the_host_A": 0.9, "guest_Bader_charge_e": -1.02, "segregation_energy_eV": -2.52}}, {"form": "interstitial, on the plane", "such_places_per_nm2": 3.51, "r²SCAN": {"nearest_site_of_the_clean_cell_A": 1.16, "guest_to_neighbours_A": {"Si": [1.65], "Mo": [2.09]}, "guest_Voronoi_volume_A3": 13.2, "largest_move_of_the_host_A": 1.36, "guest_Bader_charge_e": -0.94, "segregation_energy_eV": -2.43}}, {"form": "interstitial, 0.8 Å from the plane", "such_places_per_nm2": 7.03, "r²SCAN": {"nearest_site_of_the_clean_cell_A": 1.49, "guest_to_neighbours_A": {"Si": [1.77], "Mo": [2.08, 2.33]}, "guest_Voronoi_volume_A3": 11.1, "largest_move_of_the_host_A": 0.29, "guest_Bader_charge_e": -0.94, "segregation_energy_eV": -1.93}}], "lowest_form": {"segregation_energy_eV": {"r²SCAN": -2.9, "PBEsol": -2.96, "RPBE": -2.81}, "agreement": "The methods agree on the sign. In r²SCAN, PBEsol and RPBE the boundary binds the guest. They span 0.15 eV, or 5% of the largest."}, "cohesion": {"method": "The cell is parted at the weakest cut that was found for the clean boundary (others may be as weak) by 13 Å of vacuum, with a dipole correction, and relaxed. The change in the work of separation is the guest's energy on the faces less that in its lowest form at the boundary (Rice and Wang's measure), so a positive one strengthens it and a negative one embrittles it. This is ideal brittle parting, with no plasticity, and it matters only as far as the guest gathers there. r²SCAN relaxed 4 of the potential's forms on the faces.", "lab_check": "Too few measurements could be compared to pass or fail our changes to cohesion in conducting compounds. r²SCAN had the right sign for 0 of 2 guests that mechanical tests find to strengthen NiAl's boundaries, or for 2 of 2 with the guest left where the cut finds it. No other compound was checked.", "with_the_guest_in_its_lowest_form_on_or_just_under_either_face": {"form": "added, 1.1 Å beyond the outermost plane of a face that ends in Mo and Si", "r²SCAN": {"guest_to_neighbours_A": {"Si": [1.68]}, "largest_move_of_the_host_A": 0.17, "guest_Bader_charge_e": -0.88, "change_in_work_function_eV": -0.03, "segregation_energy_eV": -6.54}, "change_in_work_of_separation_eV_per_guest": {"r²SCAN": -3.64, "PBEsol": -3.6, "RPBE": -3.66}, "at_this_coverage": {"r²SCAN": {"J_m2": -0.68, "percent_of_the_clean_work": -21.1}}, "agreement": "The methods agree on the sign. In r²SCAN, PBEsol and RPBE it lowers the work of separation of the boundary. They span 0.06 eV, or 2% of the largest."}, "with_the_guest_left_where_that_cut_finds_it": {"form": "added, 1.1 Å beyond the outermost plane of a face that ends in Mo and Si", "r²SCAN": {"guest_to_neighbours_A": {"Si": [1.68]}, "largest_move_of_the_host_A": 0.16, "guest_Bader_charge_e": -0.88, "change_in_work_function_eV": -0.03, "segregation_energy_eV": -6.54}, "change_in_work_of_separation_eV_per_guest": {"r²SCAN": -3.64, "PBEsol": -3.6, "RPBE": -3.66}, "at_this_coverage": {"r²SCAN": {"J_m2": -0.68, "percent_of_the_clean_work": -21.1}}, "agreement": "The methods agree on the sign. In r²SCAN, PBEsol and RPBE it lowers the work of this parting, which isn't the easiest. They span 0.06 eV, or 2% of the largest."}}, "structure": {"about": "The lowest form at the boundary, relaxed in r²SCAN, in Å, from the guest outwards. The boundary is normal to z.", "cell": [[9.307, 3.974, 0.0], [-2.864, 7.948, 0.0], [0.0, 0.0, 25.791]], "atoms": "F 0.00 0.00 0.00; Si 0.39 -0.16 -1.63; Mo -1.73 1.04 0.76; Si -1.83 -1.65 0.39; Si 0.54 2.50 0.45; Mo 1.20 0.84 2.22; Si 1.16 -1.80 1.67; Si -0.97 -0.60 2.61; Si 2.42 -1.30 -0.81; Mo 0.42 -2.79 -0.89; Mo 2.58 1.24 -0.87; Si -1.67 -1.53 -2.02; Si 0.45 2.43 -2.00; Mo -1.71 1.05 -2.47; Si 3.27 -0.32 1.19; Si -0.98 1.94 3.05; Si -2.64 2.69 -0.85; Mo -0.97 -3.17 2.13; Si 1.19 -1.82 -3.35; Mo 1.20 0.79 -3.78; Si -3.87 -0.32 1.18; Si -1.70 3.63 1.16; Si 3.28 2.21 1.64; Si 3.37 -0.34 -2.84; Si -0.97 -0.61 -4.31; Si 1.21 3.39 2.65; Mo 3.32 -2.95 0.76; Si -2.00 -3.98 -0.83; Si 1.90 -0.87 4.03; Si 2.29 3.98 -0.83; Mo -3.12 0.55 3.50; Si -3.89 2.22 1.62; Si -3.83 -0.33 -2.84; Si -3.14 -2.04 3.03; Mo -4.63 1.24 -0.84; Si -1.69 3.63 -2.85; Mo -3.90 -2.97 0.75; Mo -0.26 0.28 4.94; Si -0.27 -2.30 4.44; Mo -0.95 -3.16 -3.80; Si -4.80 -1.26 -0.83; Mo 3.33 -2.95 -2.41; Si 1.89 1.68 4.46; Si 3.31 2.20 -3.28; Si -0.97 1.94 -4.72; Mo 1.89 -3.43 3.52; Mo -3.83 -2.93 -2.40; Mo 4.04 0.54 3.52; Si 4.03 -2.03 3.04; Si -3.87 2.21 -3.30; Si 1.21 3.37 -4.25; Si 5.48 -1.55 0.40; Si -3.12 3.11 4.01; Si -3.12 -2.04 -4.69; Si -2.40 -1.11 5.40; Si 1.91 -0.87 -5.68; Mo -3.11 0.54 -5.19; Si 5.52 -1.55 -2.05; Si -3.11 -4.57 2.61; Si -0.25 2.86 5.41; Mo 3.34 4.78 2.13; Si -2.41 1.42 5.86; Si 4.05 3.11 4.02; Mo 1.92 -3.44 -5.19; Si 4.05 -2.04 -4.69; Si -0.25 -2.31 -6.11; Mo 4.05 0.54 -5.17; Mo -0.24 0.28 -6.60; Mo -2.40 -3.69 4.93; Si 1.91 1.68 -6.13; Mo 1.89 4.26 4.95; Mo 2.61 0.02 6.33; Si 2.61 -2.56 5.87; Mo 3.34 4.77 -3.79; Si -3.08 -4.56 -4.26; Si 0.47 -1.37 6.82; Si -5.28 1.68 4.44; Si -3.11 3.11 -5.67; Si 4.76 -1.11 5.40; Si 0.46 1.17 7.25; Mo 0.46 -3.95 6.32; Si -2.39 -1.12 -7.06; Si -0.24 2.86 -7.07; Si 4.06 3.11 -5.67; Si 4.76 1.42 5.87; Si 2.62 2.61 6.83; Mo -4.54 0.02 6.32; Mo -2.40 -3.70 -6.59; Mo -1.68 -0.24 7.74; Si -1.69 -2.80 7.25; Si -2.40 1.42 -7.53; Mo 1.90 4.25 -6.59; Si -5.27 1.67 -6.10; Si 2.62 -2.56 -7.53; Mo 2.62 0.02 -7.99; Si 4.77 -1.12 -7.06; Si -4.54 2.61 6.82; Mo 0.47 3.73 7.75; Si 0.48 -1.37 -8.49; Si -1.67 2.34 8.23; Mo 0.47 -3.95 -7.99; Si 0.47 1.17 -8.91; Si 4.77 1.42 -7.52; Si 3.34 -1.64 8.23; Mo -4.54 0.02 -7.99; Si -3.82 -1.64 8.23; Mo 1.17 -0.50 9.13; Si 1.16 -3.08 8.65; Si 2.63 2.60 -8.49; Si 2.61 5.15 7.25; Si 3.31 0.89 8.65; Si -1.68 -2.81 -8.91; Si -3.85 0.89 8.65; Mo -1.68 -0.24 -9.40; Mo -3.83 -4.21 7.74; Si -0.93 -1.90 9.63; Si 1.22 2.07 9.63; Si -4.53 2.60 -8.48; Mo 0.47 3.73 -9.40; Si -0.96 0.63 10.07; Mo -0.97 -4.47 9.13; Si -1.67 2.34 -9.89; Mo 3.32 3.48 9.13; Si 3.34 -1.64 -9.89; Si 2.61 5.14 -8.91; Si -3.82 -1.64 -9.89; Si 1.16 -3.08 -10.31; Mo 1.18 -0.50 -10.79; Si 3.31 0.89 -10.31; Mo -3.10 -0.74 10.50; Mo -3.82 -4.22 -9.40; Mo -0.95 3.23 10.50; Si -3.85 0.89 -10.31; Si -3.10 -3.34 10.07; Si 1.19 4.60 10.07; Si 1.87 -2.13 10.84; Mo 4.06 -0.74 10.50; Si -3.14 1.84 10.84; Si -0.93 -1.90 -11.29; Si 1.22 2.07 -11.29; Si -3.08 -5.88 9.63; Si 4.02 1.84 10.84; Mo -0.97 -4.47 -10.79; Si -0.96 0.63 -11.73; Mo 3.33 3.47 -10.79; Mo -0.17 -0.93 12.07; Si 0.02 1.56 12.07; Si 2.23 0.28 12.07; Si -2.13 -2.41 12.07; Mo -3.10 -0.74 -12.16; Si -3.10 -3.34 -11.73; Mo 1.98 3.04 12.07; Si 0.08 -3.70 12.07; Mo -0.95 3.23 -12.16; Si 1.19 4.60 -11.73; Si 1.87 -2.13 -12.50; Mo 4.06 -0.74 -12.16; Si -3.14 1.84 -12.50; Si -4.93 0.28 12.07; Si -3.07 -5.88 -11.29; Mo -2.32 -4.91 12.07; Si 4.02 1.84 -12.50; Si 5.03 -2.41 12.07"}, "run_times": ["relaxations with the learned potential PET-MAD, which propose the guest's sites, 3 runs (81 to 162 atoms): 161 to 551 s each on 16 vCPUs (AMD EPYC).", "r²SCAN relaxation, 40 runs (81 to 163 atoms): 83 to 832 s each on 8 vCPUs (AMD EPYC, Intel Xeon).", "r²SCAN single point, with a search for lower electronic states, in the DFT code, 5 runs (81 to 82 atoms): 350 to 1,269 s each on 8 vCPUs (AMD EPYC, Intel Xeon).", "PBEsol stresses of the perfect crystal, for its lattice, in the DFT code (3 atoms): 20 s on 16 vCPUs (AMD EPYC).", "PBEsol single point, with a search for lower electronic states, in the DFT code, 4 runs (81 to 82 atoms): 134 to 253 s each on 8 vCPUs (AMD EPYC).", "RPBE stresses of the perfect crystal, for its lattice, in the DFT code (3 atoms): 19 s on 16 vCPUs (AMD EPYC).", "RPBE single point, with a search for lower electronic states, in the DFT code, 4 runs (81 to 82 atoms): 151 to 245 s each on 8 vCPUs (AMD EPYC).", "r²SCAN single point, with a search for lower electronic states, in the DFT code (162 atoms): 831 s on 16 vCPUs (AMD EPYC).", "r²SCAN single point, with a search for lower electronic states, in the DFT code, 8 runs (162 to 163 atoms): 35 to 78 s each on one H200.", "PBEsol single point, with a search for lower electronic states, in the DFT code, 5 runs (162 to 163 atoms): 18 to 29 s each on one H200.", "RPBE single point, with a search for lower electronic states, in the DFT code, 5 runs (162 to 163 atoms): 18 to 29 s each on one H200.", "r²SCAN relaxation, 6 runs (162 to 163 atoms): 12 to 20 s each on one H200.", "rev-vdW-DF2 stresses of the perfect crystal, for its lattice, in the DFT code (3 atoms): 36 s on 16 vCPUs (Intel Xeon).", "rev-vdW-DF2 single point, with a search for lower electronic states, in the DFT code, 2 runs (81 to 82 atoms): 183 to 249 s each on 8 vCPUs (AMD EPYC, Intel Xeon).", "r²SCAN relaxation (433 atoms): 38 s on one H100.", "r²SCAN single point, with a search for lower electronic states, in the DFT code, 2 runs (432 to 433 atoms): 63 to 85 s each on one H100.", "PBEsol single point, with a search for lower electronic states, in the DFT code, 2 runs (432 to 433 atoms): 28 to 42 s each on one H100.", "RPBE single point, with a search for lower electronic states, in the DFT code, 2 runs (432 to 433 atoms): 26 to 42 s each on one H100.", "rev-vdW-DF2 single point, with a search for lower electronic states, in the DFT code, 2 runs (432 to 433 atoms): 29 to 45 s each on one H100."]}